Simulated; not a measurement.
{"formula": "Ba2SiSe4", "space_group": "P2_1/m", "property": "point defect", "of": {"defect": "Si on Se's site", "site": ["Se", "2e", 0.589, 0.25, 0.3595]}, "method": {"name": "HSE06 supercell at one k-point, with the atoms held where r²SCAN+rVV10 left them after a search in PBEsol, and corrected for its size", "program": "VASP 6.6.1, with our DFT code for the band gap and the permittivities, and pydefect 0.10.1 for the correction", "known_error": "This sort of defect wasn't checked systematically, but donors' levels deeper than 0.1 eV were 0.3 eV from measured ones on average, and anion vacancies' 0.5 eV."}, "notes": ["Charges from +2 to −2 were calculated, in a supercell of 56 atoms whose images lie 11.8 Å apart. There, at one mean-value k-point, away from Γ, VASP relaxed 19 defect structures with PBEsol, and then, with r²SCAN+rVV10, the best at each charge that the defect held. A relaxation stops, often at its first step in the second functional, once it is predicted to gain under 4 meV more in the first or 8 meV in the second, and that gain is counted. One that runs out of steps may have up to 50 meV left. The size correction (after Kumagai and Oba) uses a static permittivity of 10.3 to 18.2 by axis. Of three sites it is on the one that is lowest at a charge of −2, by 0.06 and 0.52 eV in PBEsol. Its other charges were started only there, and on another site its levels may differ.", "VASP then ran HSE06 on six of the defect's structures and on the perfect cell, with the atoms held. Those are the states that were stable in r²SCAN or might become so, and the hybrid hasn't tested any other charge. The valence-band top is the perfect cell's highest level, moved by r²SCAN's step from its k-point to the true top, and the gap of 3.2 eV is HSE06's by our DFT code.", "Each charge's spin was chosen at a k-point that splits degenerate levels, and in PBEsol unless another came close there, so a higher one may be the true one. Only the nearest neighbours are listed, so longer bonds may be left out.", "The remaining notes are on the crystal's structure and ground state.", "The gap in r²SCAN+rVV10 is typically 20 to 30% too narrow, by our tests."], "caution": "Some of these results are doubtful; see the notes after them.", "values": {"host_band_gap_eV": 3.25, "stable_charges": [2, 1, 0, -1, -2], "transition_levels": [{"charges": "+2/+1", "above_valence_band_eV": 0.63, "below_conduction_band_eV": 2.62}, {"charges": "+1/0", "above_valence_band_eV": 1.45, "below_conduction_band_eV": 1.8}, {"charges": "0/-1", "above_valence_band_eV": 1.89, "below_conduction_band_eV": 1.36}, {"charges": "-1/-2", "above_valence_band_eV": 2.56, "below_conduction_band_eV": 0.69}]}, "structure": {"cell": {"a": 6.878, "b": 7.03, "c": 9.194, "beta": 109.24}, "sites": [["Ba", "2e", 0.2088, 0.25, 0.0415], ["Ba", "2e", 0.2956, 0.25, 0.5813], ["Si", "2e", 0.8007, 0.25, 0.2148], ["Se", "2e", 0.589, 0.25, 0.3595], ["Se", "2e", 0.6444, 0.25, 0.9534], ["Se", "4f", 0.0112, 0.5052, 0.277]], "relaxed_in": "r²SCAN+rVV10", "starting_structure": "a calculated one from the Materials Project"}, "ground_state": {"method": "r²SCAN+rVV10", "program": "our DFT code", "energy_above_hull_meV_per_atom": 0, "magnetic_order": "none"}, "notes_on_the_results": {"notes": ["As the Fermi level rises through the gap, the defect's charge goes from +2 to +1, then 0, then −1, then −2. (+2/+1) lies 0.63 eV above the valence-band top and 2.62 eV below the conduction-band bottom. (+1/0) lies 1.45 eV above the valence-band top and 1.80 eV below the conduction-band bottom. (0/−1) lies 1.89 eV above the valence-band top and 1.36 eV below the conduction-band bottom. (−1/−2) lies 2.56 eV above the valence-band top and 0.69 eV below the conduction-band bottom.", "Counting from the valence-band top, the study from r²SCAN+rVV10's energies, in the same gap, has (+2/+1) at 0.50 eV; (+1/0) at 1.34 eV; (0/−1) at 1.85 eV; (−1/−2) at 2.51 eV.", "At a charge of −2, it has 1 Si at 2.22 Å and 2 Ba at 3.16 to 3.22 Å, where Se had 1 Si at 2.27 Å and 2 Ba at 3.22 to 3.31 Å. At a charge of −1, with one unpaired electron and 59% of the atoms' spin on one Si, it has 1 Si at 2.27 Å and 2 Ba at 3.21 Å, where Se had 1 Si at 2.27 Å and 2 Ba at 3.22 to 3.31 Å. At a charge of 0, with two unpaired electrons and 62% of the atoms' spin on one Si, it has 1 Si at 2.32 Å and 2 Ba at 3.32 to 3.37 Å, where Se had 1 Si at 2.27 Å and 2 Ba at 3.22 to 3.31 Å. At a charge of +1, with one unpaired electron and 64% of the atoms' spin on one Si, it has 1 Si at 2.31 Å and 1 Se at 2.44 Å, where Se had 1 Si at 2.27 Å and 1 Ba at 3.22 Å (of which 1 Ba is now 3.52 Å away), and lies 0.6 Å off the site, and one Se atom has moved 0.8 Å towards the defect's site. At a charge of +2, it has 1 Si at 2.40 Å and 2 Se at 2.40 to 2.59 Å, where Se had 1 Si at 2.27 Å and 1 Ba at 3.22 Å (of which 1 Ba is now 4.15 Å away), and lies 1.0 Å off the site, and one Se atom has moved 1.0 Å towards the defect's site.", "HSE06 often makes so wide a gap too narrow, by a few tenths of an eV or, in the widest, by over 2 eV, so levels may lie further from one edge or both than is given, and one just inside the true gap may be missed.", "The remaining notes are on the crystal's structure and ground state.", "Learned potentials relaxed some other structures of this formula and put them higher, and DFT didn't calculate them, so one may still be lower."]}, "run_times": {"this_property": ["Our DFT code, r²SCAN single point, 2 runs (14 atoms): 5 s (24 k-points) and 21 s (96 k-points) on 4 vCPUs.", "Our DFT code, r²SCAN single point with band energies, 4 runs (14 atoms): from 14 s (24 k-points, bands at 11 k-points) to 31 s (24 k-points, bands at 75 k-points) on 4 vCPUs, summing to 90 s.", "Our DFT code, HSE06 single point with band energies (14 atoms, 24 k-points, bands at 1 k-point): 2.8 min on 16 vCPUs (AMD EPYC).", "Our DFT code, r²SCAN DFPT Γ-point phonons, permittivity and Born charges with their ground state (14 atoms, 36 k-points, 96-point k-mesh for the density and further k-points of its own for the field's response): 2.9 min on 16 vCPUs (AMD EPYC).", "pydefect, finite-size charge corrections, 28 runs: 2 to 5 s each on 4 vCPUs (AMD EPYC), summing to 75 s.", "Its runs, timed or not, include those on the perfect crystal, and the semilocal search for the defect's structures."]}}